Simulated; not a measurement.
{"formula": "SbTeI", "space_group": "C2/m", "property": "relaxed structure and ground state", "method": {"name": "vdW-DF3-opt2", "program": "VASP 6.6.1", "in_general": "The crystal is relaxed with density functional theory in VASP, a plane-wave PAW code, using vdW-DF3-opt2, a nonlocal van der Waals functional, with spin. DFT starts from a learned potential's guess (PET-MAD or PET-OMat) where that lies near the starting structure, and from the starting structure too where the guess goes far. A few collinear magnetic orders are tried wherever a moment survives, and the relaxation keeps the starting symmetry unless such an order lowers it. All this is at 0 K, for perfectly ordered crystals, without zero-point energy, spin–orbit coupling or a Hubbard U. VASP gives the energies, forces and stresses, and our own optimiser moves the atoms and the cell, with the stress corrected for the finite cutoff.", "caveats": ["Spin–orbit coupling, which is left out, may narrow this gap. In our tests on 207 iodides, pooled over methods from PBE and r²SCAN to hybrids and G₀W₀, it took 0.2 eV off the gap in the median, and up to 0.5.", "It is sometimes given in P-1, a subgroup of this structure's C2/m."]}, "structure": {"cell": {"a": 13.719, "b": 4.243, "c": 9.22, "beta": 128.36}, "sites": [["Sb", "4i", 0.1337, 0, 0.252], ["Te", "4i", 0.1725, 0, 0.5958], ["I", "4i", 0.4173, 0, 0.1344]], "relaxed_in": "vdW-DF3-opt2", "starting_structure": "a measured one from the Crystallography Open Database", "before_relaxation": {"space_group": "C2/m", "cell": {"a": 13.676, "b": 4.228, "c": 9.194, "beta": 128.59}, "sites": [["Sb", "4i", 0.1342, 0, 0.2534], ["Te", "4i", 0.174, 0, 0.5944], ["I", "4i", 0.4184, 0, 0.1365]]}}, "values": {"volume_Å3_per_atom": 35.07, "density_g_per_cm3": 5.94, "formation_energy_eV_per_atom": -0.224, "band_gap_eV": 0.7, "least_direct_gap_eV": 0.98, "magnetic_order": "none"}, "measured": ["Measured at an unlisted temperature: a = 13.676 Å, b = 4.228 Å, c = 9.194 Å and β = 128.59° (Ibanez et al., Journal of Solid State Chemistry, 1983; COD 1008205). The relaxed volume is 1.3% larger. In the measured cell, the relaxed fractional coordinates put every atom within 0.03 Å of its measured place."], "notes_on_the_results": {"notes": ["Relaxed SbTeI: space group C2/m, 6 atoms in the primitive cell, 35.07 Å³ per atom, 5.94 g/cm³", "Neighbours: Sb has 3 Te (1 at 2.87 and 2 at 2.98 Å), 4 I (2 at 3.24 and 2 at 3.82 Å) and 1 Sb at 3.73 Å. Te has 3 Sb (1 at 2.87 and 2 at 2.98 Å). I has 4 Sb (2 at 3.24 and 2 at 3.82 Å, the nearest two 82° apart).", "The strongest bonds, judged by their lengths, form chains, and the shortest contact between those is Sb–Sb at 3.73 Å.", "Formation energy: −0.224 eV per atom, from rhombohedral Sb (space group R-3m), trigonal Te (space group P3_121) and solid I₂ (space group Cmce).", "Magnetism: no moments survive from a start with parallel spins.", "Band gap (vdW-DF3-opt2): 0.70 eV, indirect, from a point near k = (0, 0.15, 0) to a point near k = (0.35, 0, 0.35). The least direct gap is 0.98 eV, at a point near k = (0.38, 0, 0.34). Spin–orbit coupling, which is left out, may narrow this gap. In our tests on 207 iodides, pooled over methods from PBE and r²SCAN to hybrids and G₀W₀, it took 0.2 eV off the gap in the median, and up to 0.5. Here k is in the reciprocal axes of the conventional cell."]}, "run_times": {"this_calculation": ["VASP, vdW-DF3-opt2 single point (6 atoms, 24 k-points, spin-polarised, light settings): 30 s on 16 vCPUs (AMD EPYC).", "The learned potential PET-OMat, finite-difference Hessian to precondition DFT's relaxation, 2 runs (6 atoms): 8 to 9 s each on 4 vCPUs (AMD EPYC).", "VASP, vdW-DF3-opt2 relaxation, 2 runs (6 atoms): 2.4 min (108 k-points, 3 steps) and 3.2 min (48 k-points, 7 steps) on 16 vCPUs (AMD EPYC).", "VASP, vdW-DF3-opt2 single point with band energies (6 atoms, 108 k-points, bands at 216 k-points): 2.5 min on 16 vCPUs (AMD EPYC).", "Together these used 2.3 vCPU-hours."]}}